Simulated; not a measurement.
{"material": "amorphous Al₂O₃ on monolayer WS₂", "family": "amorphous insulators on monolayer channels", "design": {"channel": "WS2", "host": "Al", "guest": null, "share": 0.3, "nitrogen": 0}, "what": "one periodic stack of amorphous Al₂O₃ and monolayer WS₂, with two interfaces", "formula": "Al54W12H8O85S24", "method": "A stack is periodic, with one perfect trigonal prismatic sheet of 12 formula units between the two faces of a film of the insulator. The film was melted and quenched alone by the learned potential PET-MAD, with every mass set to 25 u, and four hydrogens on each face, which extra anions balance (two H₂O in an oxide). Restraints kept it within 21 Å, the anions apart, and each hydrogen on an anion near its face. That potential, with D3's dispersion, laid the sheet on the film and set the stack's height. Then r²SCAN+rVV10 relaxed its atoms for up to about eight steps at Γ, and r²SCAN at one other k-point lined up the sheet and the film's middle by the potentials at their atoms. The insulator's edges are medians over 6 cells of the glass alone, which PET-MAD quenched and r²SCAN relaxed. They are from PBE0 with 1/ε∞ of exact exchange, in one snapshot of PET-MAD's zero-point and 300 K vibrations. The sheet is cut from the 2H crystal, as r²SCAN+rVV10 relaxes that. Its edges are the free sheet's in HSE06, each moved as spin–orbit coupling moves r²SCAN's. The code is our DFT code, but for the crystal, the spin–orbit shifts and the glass's ε∞, which are VASP's.", "check_against_measurements": {"summary": "This method failed its check, against 20 barriers for holes by photoemission on MoS₂ and WS₂ of one or more layers. A change of insulator was 1.31 eV off (root mean square), where 0.5 was allowed and predicting no change gives 1.28. The values were 1.0 eV off, and the worst, one each of TiO₂ and ZnO, 2.5 eV. Three changes of channel on silica were 0.95 eV off, against 0.57. Six conduction edges by internal photoemission were from 0.4 eV too low to 1.4 eV too high. These figures are from before hydrogen was tethered to the anions in the melt. The channel's gap, which the barrier for electrons subtracts, is unchecked, as are the density, the permittivity and the bonds.", "properties": {}}, "caveats": ["The barriers rest on the dipoles of the film's faces, which the potential and the assumed amount of hydrogen set, and the standard errors leave that out. The potential feels no long-range field, and nothing keeps a film unpolarised. So a stack's barriers are for the film's middle, between faces whose own can differ by 2 eV. An insulator that is grown on a sheet may meet it quite differently, and its screening of the sheet's gap isn't included.", "A stack has a gap if r²SCAN gives it over 0.3 eV at its one k-point. The others are averaged in, and the mean is unsound if they are the majority.", "By our own rule, a cell is partly crystallised if its cations' strongest Bragg peak is over half a perfect crystal's. Glassy ones have 0.15 to 0.4 of it, and some lie between.", "The hybrid's gaps of these glasses can miss those of real films by about 2 eV either way. Silica's is 9.9 eV against a measured 8.9 (Afanas'ev and Stesmans, 2000).", "The quick quench leaves defects in some films, such as molecules of water, or silicon with under four anions."], "against_photoemission": "In this design's mean, the barrier for holes is 0.54 eV above one group's measured value.", "this_stack": {"electron_barrier_ev": 2.017, "hole_barrier_ev": 3.142, "r2scan_gap_at_one_k_point_ev": 2.444}, "mean_of_all_stacks": {"electron_barrier_ev": 1.828, "hole_barrier_ev": 3.332, "percent_with_a_gap": 100.0}, "partly_crystallised": false, "strongest_bragg_peak_of_the_cations": 0.188, "closest_pair_across_without_hydrogen": {"atoms": "S–O", "angstrom": 2.84}, "hydrogens_on_no_anion": 0, "quench_ps": 14.7, "structure_from_learned_potential": {"lattice_angstrom": [[10.97, 0.0, 0.0], [-5.485, 9.5, 0.0], [0.0, 0.0, 24.474]], "sites_fractional": [["W", 0.1573, 0.6625, 0.056], ["S", 0.8219, 0.3317, 0.9932], ["S", 0.8246, 0.3296, 0.1203], ["W", 0.3228, 0.9955, 0.0563], ["S", 0.9891, 0.6624, 0.9933], ["S", 0.9915, 0.6633, 0.1205], ["W", 0.1568, 0.1619, 0.0562], ["S", 0.8227, 0.8283, 0.9935], ["S", 0.8241, 0.8309, 0.121], ["W", 0.3227, 0.4957, 0.056], ["S", 0.9901, 0.1622, 0.9925], ["S", 0.9906, 0.164, 0.1197], ["W", 0.4897, 0.8298, 0.0567], ["S", 0.1566, 0.4962, 0.9915], ["S", 0.1558, 0.494, 0.1185], ["W", 0.4899, 0.3295, 0.057], ["S", 0.1559, 0.9948, 0.9925], ["S", 0.1571, 0.9964, 0.1204], ["W", 0.6561, 0.6636, 0.0577], ["S", 0.3243, 0.3295, 0.9926], ["S", 0.3226, 0.3297, 0.12], ["W", 0.8235, 0.9963, 0.0566], ["S", 0.4904, 0.6632, 0.9934], ["S", 0.4877, 0.6624, 0.1205], ["W", 0.6567, 0.1631, 0.0566], ["S", 0.3236, 0.8293, 0.9923], ["S", 0.3225, 0.829, 0.1201], ["W", 0.823, 0.4967, 0.0575], ["S", 0.4907, 0.1636, 0.9928], ["S", 0.4898, 0.1624, 0.1204], ["W", 0.9905, 0.83, 0.0569], ["S", 0.6571, 0.4986, 0.9944], ["S", 0.6559, 0.4963, 0.1212], ["W", 0.9898, 0.3294, 0.0553], ["S", 0.6574, 0.9968, 0.9929], ["S", 0.6572, 0.9969, 0.1204], ["O", 0.3521, 0.0263, 0.5644], ["O", 0.8339, 0.2925, 0.5101], ["Al", 0.7982, 0.1045, 0.8415], ["Al", 0.2606, 0.5945, 0.7644], ["O", 0.4417, 0.3608, 0.6975], ["Al", 0.1016, 0.0246, 0.3646], ["O", 0.3978, 0.1612, 0.3775], ["Al", 0.0689, 0.9577, 0.6823], ["O", 0.4484, 0.0536, 0.656], ["O", 0.7142, 0.9737, 0.7021], ["Al", 0.9853, 0.0831, 0.4961], ["Al", 0.0899, 0.6175, 0.6699], ["Al", 0.4709, 0.0508, 0.798], ["O", 0.1543, 0.7734, 0.6226], ["Al", 0.3693, 0.2987, 0.3873], ["Al", 0.3819, 0.2983, 0.7698], ["O", 0.6343, 0.5793, 0.6455], ["O", 0.6585, 0.4398, 0.4391], ["O", 0.8111, 0.4351, 0.816], ["O", 0.8911, 0.8966, 0.7767], ["O", 0.5655, 0.0536, 0.309], ["Al", 0.1911, 0.603, 0.2915], ["O", 0.1362, 0.8762, 0.3538], ["O", 0.1321, 0.4022, 0.4142], ["O", 0.7366, 0.4039, 0.3427], ["Al", 0.7006, 0.0232, 0.4321], ["O", 0.6422, 0.8016, 0.5849], ["Al", 0.4756, 0.4222, 0.6213], ["O", 0.6842, 0.931, 0.3715], ["O", 0.9149, 0.4288, 0.427], ["O", 0.0363, 0.5968, 0.3248], ["O", 0.2218, 0.7066, 0.725], ["Al", 0.5703, 0.8446, 0.7567], ["Al", 0.9773, 0.8419, 0.4656], ["Al", 0.224, 0.6165, 0.5557], ["O", 0.1153, 0.483, 0.8082], ["O", 0.6814, 0.2285, 0.6946], ["O", 0.4289, 0.6399, 0.409], ["Al", 0.9876, 0.7316, 0.3139], ["O", 0.196, 0.6795, 0.4268], ["O", 0.5657, 0.7006, 0.7175], ["O", 0.0999, 0.0099, 0.6135], ["O", 0.5496, 0.3032, 0.6215], ["Al", 0.2287, 0.4421, 0.6506], ["O", 0.2831, 0.5341, 0.5102], ["Al", 0.97, 0.3083, 0.4598], ["O", 0.3251, 0.7633, 0.319], ["O", 0.0327, 0.813, 0.25], ["O", 0.9381, 0.6876, 0.4343], ["O", 0.6106, 0.6153, 0.5048], ["O", 0.9062, 0.5373, 0.6376], ["O", 0.4606, 0.191, 0.7621], ["O", 0.6295, 0.3756, 0.8802], ["O", 0.965, 0.3157, 0.3256], ["Al", 0.019, 0.7086, 0.5696], ["Al", 0.688, 0.5013, 0.8216], ["O", 0.2167, 0.4418, 0.7228], ["Al", 0.5121, 0.223, 0.689], ["O", 0.0889, 0.8503, 0.521], ["Al", 0.8475, 0.3592, 0.6703], ["Al", 0.9, 0.4218, 0.3495], ["O", 0.6024, 0.7197, 0.8743], ["O", 0.5264, 0.4652, 0.7909], ["Al", 0.3461, 0.8928, 0.6155], ["Al", 0.7462, 0.8083, 0.3438], ["Al", 0.0237, 0.6034, 0.4555], ["Al", 0.7365, 0.295, 0.8646], ["O", 0.9768, 0.4664, 0.7183], ["O", 0.0445, 0.0003, 0.4307], ["Al", 0.5316, 0.4175, 0.4937], ["O", 0.171, 0.5984, 0.2227], ["O", 0.8603, 0.878, 0.5012], ["Al", 0.5861, 0.7125, 0.4517], ["O", 0.3094, 0.9234, 0.8213], ["Al", 0.6913, 0.5279, 0.3724], ["Al", 0.7152, 0.3191, 0.4648], ["O", 0.8963, 0.266, 0.6282], ["Al", 0.5559, 0.8858, 0.5519], ["O", 0.5651, 0.7399, 0.309], ["O", 0.0255, 0.7009, 0.7831], ["O", 0.8527, 0.6951, 0.5816], ["Al", 0.5408, 0.7208, 0.6455], ["O", 0.1943, 0.9618, 0.7235], ["O", 0.9018, 0.0798, 0.5647], ["Al", 0.823, 0.1874, 0.5667], ["O", 0.1907, 0.2157, 0.3543], ["O", 0.936, 0.9553, 0.3233], ["Al", 0.1068, 0.3193, 0.7802], ["O", 0.0011, 0.0789, 0.6892], ["O", 0.8594, 0.2516, 0.8849], ["Al", 0.2648, 0.5617, 0.4409], ["O", 0.3665, 0.7934, 0.5558], ["Al", 0.0288, 0.1322, 0.6185], ["O", 0.8081, 0.6786, 0.3247], ["Al", 0.4424, 0.5798, 0.3403], ["O", 0.9277, 0.1804, 0.7828], ["Al", 0.7452, 0.7478, 0.5471], ["O", 0.3677, 0.358, 0.4545], ["Al", 0.5241, 0.1711, 0.5727], ["Al", 0.579, 0.5435, 0.7219], ["Al", 0.2511, 0.3287, 0.5207], ["O", 0.7924, 0.6816, 0.8298], ["Al", 0.2582, 0.8179, 0.3757], ["O", 0.4816, 0.8507, 0.6453], ["Al", 0.5239, 0.1156, 0.3733], ["O", 0.8795, 0.1209, 0.4469], ["O", 0.4181, 0.3816, 0.5533], ["O", 0.6994, 0.9339, 0.8064], ["O", 0.6287, 0.0737, 0.5691], ["O", 0.496, 0.4555, 0.3515], ["Al", 0.2021, 0.8416, 0.7664], ["O", 0.6048, 0.8771, 0.4806], ["O", 0.1809, 0.2955, 0.6111], ["O", 0.579, 0.2809, 0.5145], ["O", 0.1645, 0.5466, 0.6228], ["O", 0.0746, 0.2839, 0.5062], ["Al", 0.8887, 0.7369, 0.7627], ["O", 0.2254, 0.2659, 0.7963], ["Al", 0.5889, 0.0257, 0.6833], ["Al", 0.1906, 0.0141, 0.554], ["O", 0.6927, 0.6995, 0.4024], ["Al", 0.1222, 0.3344, 0.348], ["O", 0.66, 0.1636, 0.4225], ["O", 0.4993, 0.9557, 0.7464], ["O", 0.0614, 0.5996, 0.5269], ["O", 0.6297, 0.1281, 0.8358], ["O", 0.1682, 0.1346, 0.5182], ["O", 0.404, 0.5459, 0.6317], ["Al", 0.5168, 0.8728, 0.3353], ["O", 0.4364, 0.9327, 0.3916], ["Al", 0.9785, 0.5193, 0.7866], ["O", 0.9302, 0.7838, 0.6887], ["Al", 0.8686, 0.0256, 0.7405], ["O", 0.8568, 0.9943, 0.8804], ["O", 0.7515, 0.5688, 0.7322], ["O", 0.4206, 0.7019, 0.798], ["Al", 0.8134, 0.6295, 0.6534], ["Al", 0.7689, 0.8312, 0.8406], ["O", 0.2617, 0.4933, 0.3162], ["H", 0.6464, 0.1127, 0.2869], ["H", 0.9548, 0.9347, 0.2863], ["H", 0.1327, 0.6534, 0.2081], ["H", 0.9708, 0.7678, 0.2196], ["H", 0.5564, 0.3531, 0.9065], ["H", 0.5768, 0.7686, 0.9004], ["H", 0.4669, 0.6823, 0.8296], ["H", 0.9276, 0.0323, 0.9083]]}, "structure_after_r2scan": {"lattice_angstrom": [[10.97, 0.0, 0.0], [-5.485, 9.5, 0.0], [0.0, 0.0, 24.474]], "sites_fractional": [["W", 0.0838, 0.6495, 0.0565], ["S", 0.75, 0.3171, 0.993], ["S", 0.7504, 0.3164, 0.1209], ["W", 0.2505, 0.9836, 0.0568], ["S", 0.9166, 0.6503, 0.9929], ["S", 0.9176, 0.6495, 0.1212], ["W", 0.0838, 0.1503, 0.0575], ["S", 0.7508, 0.8168, 0.9939], ["S", 0.7507, 0.8169, 0.1219], ["W", 0.2501, 0.4836, 0.0569], ["S", 0.9175, 0.1498, 0.9935], ["S", 0.9173, 0.1512, 0.1215], ["W", 0.4171, 0.8166, 0.057], ["S", 0.0837, 0.4831, 0.992], ["S", 0.0817, 0.4812, 0.1199], ["W", 0.4168, 0.3167, 0.0574], ["S", 0.0832, 0.9835, 0.9931], ["S", 0.0846, 0.9839, 0.1214], ["W", 0.5834, 0.6506, 0.0576], ["S", 0.2503, 0.3165, 0.9931], ["S", 0.2505, 0.3177, 0.1214], ["W", 0.751, 0.9837, 0.0576], ["S", 0.4173, 0.6503, 0.9929], ["S", 0.4163, 0.65, 0.1213], ["W", 0.5834, 0.1499, 0.0569], ["S", 0.2507, 0.8168, 0.9926], ["S", 0.2502, 0.8169, 0.1206], ["W", 0.7501, 0.4835, 0.0572], ["S", 0.417, 0.1506, 0.9927], ["S", 0.417, 0.1497, 0.1212], ["W", 0.9174, 0.8169, 0.0575], ["S", 0.583, 0.4842, 0.9936], ["S", 0.5836, 0.4835, 0.1215], ["W", 0.9169, 0.3165, 0.0563], ["S", 0.5846, 0.9832, 0.9928], ["S", 0.5834, 0.9836, 0.1212], ["O", 0.3694, 0.0284, 0.564], ["O", 0.853, 0.2958, 0.5098], ["Al", 0.813, 0.1081, 0.8425], ["Al", 0.2762, 0.5979, 0.7647], ["O", 0.4554, 0.3618, 0.6975], ["Al", 0.1217, 0.0281, 0.3643], ["O", 0.4188, 0.1645, 0.3769], ["Al", 0.083, 0.9583, 0.6823], ["O", 0.4623, 0.0543, 0.6565], ["O", 0.729, 0.9774, 0.703], ["Al", 0.0047, 0.0871, 0.4963], ["Al", 0.1058, 0.6189, 0.6698], ["Al", 0.4849, 0.0529, 0.7987], ["O", 0.1705, 0.7752, 0.6225], ["Al", 0.3907, 0.3021, 0.3862], ["Al", 0.3961, 0.3007, 0.7701], ["O", 0.6502, 0.5791, 0.6457], ["O", 0.6788, 0.4435, 0.4389], ["O", 0.8262, 0.4364, 0.8154], ["O", 0.9041, 0.8985, 0.7766], ["O", 0.5871, 0.0557, 0.3096], ["Al", 0.2144, 0.6067, 0.2909], ["O", 0.156, 0.8794, 0.3532], ["O", 0.1528, 0.4053, 0.4141], ["O", 0.7595, 0.4105, 0.3424], ["Al", 0.7206, 0.0269, 0.4325], ["O", 0.6592, 0.8043, 0.585], ["Al", 0.4896, 0.4233, 0.621], ["O", 0.7034, 0.9324, 0.3726], ["O", 0.9355, 0.4321, 0.4264], ["O", 0.0579, 0.6004, 0.3228], ["O", 0.2369, 0.709, 0.725], ["Al", 0.586, 0.848, 0.7573], ["Al", 0.9951, 0.845, 0.4651], ["Al", 0.2422, 0.6185, 0.5554], ["O", 0.1312, 0.4862, 0.8086], ["O", 0.6954, 0.2309, 0.6949], ["O", 0.4498, 0.6441, 0.4082], ["Al", 0.0077, 0.7348, 0.313], ["O", 0.2147, 0.6822, 0.4259], ["O", 0.583, 0.7047, 0.7173], ["O", 0.1164, 0.0113, 0.6135], ["O", 0.5618, 0.3029, 0.6213], ["Al", 0.2455, 0.4447, 0.6513], ["O", 0.3024, 0.5382, 0.5092], ["Al", 0.9902, 0.3121, 0.4598], ["O", 0.3457, 0.7669, 0.3192], ["O", 0.0521, 0.8201, 0.2498], ["O", 0.9571, 0.6909, 0.4338], ["O", 0.6298, 0.6196, 0.5042], ["O", 0.9211, 0.5382, 0.6382], ["O", 0.4745, 0.1928, 0.7624], ["O", 0.6441, 0.3822, 0.8787], ["O", 0.9854, 0.319, 0.3254], ["Al", 0.0368, 0.7118, 0.5691], ["Al", 0.7041, 0.5046, 0.8191], ["O", 0.2333, 0.4455, 0.7235], ["Al", 0.5251, 0.2241, 0.6891], ["O", 0.1063, 0.8535, 0.5207], ["Al", 0.8623, 0.3609, 0.671], ["Al", 0.9215, 0.426, 0.3487], ["O", 0.615, 0.7207, 0.8744], ["O", 0.5396, 0.4683, 0.7905], ["Al", 0.363, 0.8951, 0.6154], ["Al", 0.7666, 0.8117, 0.3434], ["Al", 0.0429, 0.6069, 0.455], ["Al", 0.7496, 0.2989, 0.8652], ["O", 0.9931, 0.468, 0.7186], ["O", 0.0639, 0.0036, 0.4304], ["Al", 0.5519, 0.422, 0.4933], ["O", 0.2068, 0.6041, 0.2217], ["O", 0.8788, 0.8814, 0.5012], ["Al", 0.6069, 0.7176, 0.4509], ["O", 0.3233, 0.9244, 0.8216], ["Al", 0.7133, 0.533, 0.3724], ["Al", 0.7343, 0.3222, 0.4648], ["O", 0.9113, 0.269, 0.6284], ["Al", 0.5733, 0.8888, 0.5517], ["O", 0.5865, 0.7438, 0.3084], ["O", 0.0401, 0.7027, 0.7831], ["O", 0.8699, 0.6973, 0.5813], ["Al", 0.557, 0.7245, 0.6456], ["O", 0.208, 0.9634, 0.7238], ["O", 0.9206, 0.0839, 0.5648], ["Al", 0.8405, 0.1907, 0.5668], ["O", 0.2114, 0.2189, 0.3541], ["O", 0.9554, 0.9587, 0.3233], ["Al", 0.1222, 0.3225, 0.7809], ["O", 0.0143, 0.0783, 0.6891], ["O", 0.8735, 0.2563, 0.8855], ["Al", 0.2854, 0.5663, 0.44], ["O", 0.384, 0.7957, 0.5556], ["Al", 0.0466, 0.1347, 0.6189], ["O", 0.8287, 0.6823, 0.3241], ["Al", 0.4641, 0.5835, 0.3397], ["O", 0.943, 0.1835, 0.7833], ["Al", 0.7632, 0.7516, 0.5471], ["O", 0.3883, 0.3611, 0.4534], ["Al", 0.541, 0.1737, 0.5722], ["Al", 0.5931, 0.5455, 0.7216], ["Al", 0.2724, 0.3327, 0.5175], ["O", 0.8074, 0.6846, 0.8303], ["Al", 0.2782, 0.8218, 0.3755], ["O", 0.4981, 0.8536, 0.6454], ["Al", 0.5432, 0.1167, 0.3733], ["O", 0.8994, 0.1246, 0.447], ["O", 0.4363, 0.3865, 0.5524], ["O", 0.7134, 0.9373, 0.8077], ["O", 0.6458, 0.0767, 0.5685], ["O", 0.5177, 0.4595, 0.3511], ["Al", 0.2167, 0.8437, 0.7665], ["O", 0.624, 0.8807, 0.4807], ["O", 0.1998, 0.2964, 0.6141], ["O", 0.5984, 0.2851, 0.5146], ["O", 0.1815, 0.5488, 0.6227], ["O", 0.0949, 0.2882, 0.5065], ["Al", 0.9033, 0.7395, 0.7632], ["O", 0.2387, 0.2664, 0.7965], ["Al", 0.6038, 0.0289, 0.684], ["Al", 0.2082, 0.0169, 0.5541], ["O", 0.7134, 0.703, 0.4021], ["Al", 0.1424, 0.3373, 0.3479], ["O", 0.6793, 0.1666, 0.4226], ["O", 0.514, 0.9584, 0.747], ["O", 0.0798, 0.6029, 0.5265], ["O", 0.6432, 0.1312, 0.8367], ["O", 0.1878, 0.1382, 0.518], ["O", 0.4208, 0.5493, 0.6319], ["Al", 0.5369, 0.8749, 0.3358], ["O", 0.4561, 0.935, 0.3921], ["Al", 0.9939, 0.5211, 0.7868], ["O", 0.9437, 0.7846, 0.6888], ["Al", 0.8839, 0.0289, 0.7409], ["O", 0.8738, 0.9963, 0.8809], ["O", 0.765, 0.5698, 0.7341], ["O", 0.4362, 0.7045, 0.7979], ["Al", 0.8292, 0.6309, 0.653], ["Al", 0.7828, 0.8332, 0.8408], ["O", 0.2829, 0.4965, 0.3165], ["H", 0.6675, 0.1152, 0.2873], ["H", 0.975, 0.9376, 0.2865], ["H", 0.1826, 0.6692, 0.2056], ["H", 0.9866, 0.7784, 0.2201], ["H", 0.5765, 0.3713, 0.9062], ["H", 0.586, 0.7713, 0.8982], ["H", 0.4817, 0.6828, 0.8292], ["H", 0.9578, 0.0359, 0.9026]]}, "definitions": "The barrier for holes is the channel's valence edge less the insulator's, and that for electrons is the insulator's conduction edge less the channel's. By our own rule, the glass's valence edge passes over one filled level for every 20 anions, which in oxides usually puts it 0.2 to 0.7 eV under the highest, and with nitrogen can put it further. Its conduction edge passes over up to as many empty levels that are spread over fewer than ten atoms.", "run_times": ["r²SCAN and HSE06 on the channel in our DFT code, 2 runs (3 to 12 atoms): 22 to 28 s each on 16 vCPUs (AMD EPYC, Intel Xeon).", "melt, quench and vibrations of the glass with PET-MAD, 6 runs (125 atoms): 1,840 to 2,189 s each on 4 vCPUs (Intel Xeon).", "r²SCAN relaxation of the glass in our DFT code, 6 runs (125 atoms): 111 to 282 s each on 16 vCPUs (AMD EPYC, Intel Xeon).", "levels of the glass in our DFT code, once with HSE06 and twice with dielectric-dependent PBE0, 6 runs (125 atoms): 141 to 354 s each on 16 vCPUs (AMD EPYC, Intel Xeon).", "melt and quench of the film with PET-MAD, 16 runs (147 atoms): 1,291 to 2,036 s each on 4 vCPUs (AMD EPYC, Intel Xeon).", "relaxation of the sheet on the film with PET-MAD and D3, 16 runs (183 atoms): 324 to 704 s each on 4 vCPUs (AMD EPYC, Intel Xeon).", "r²SCAN+rVV10 relaxation of the stack in our DFT code, 16 runs (183 atoms): 49 to 103 s each on 16 vCPUs (AMD EPYC, Intel Xeon)."]}